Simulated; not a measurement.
{"formula": "La2RuCu3", "space_group": "Cm", "property": "orbital make-up of the electronic states", "method": {"name": "r²SCAN, with Löwdin's projections of the states", "program": "our DFT code", "known_error": "In our tests on 61 crystals, our DFT code and VASP agreed within 0.05 eV on a centre and 1 point on a share nine times in ten, but another choice of orbitals often changes a share by 10 to 60% of itself, and typically moves a centre by 0.1 eV, or by 0.3 for an early metal's d and 0.7 for a metal's p."}, "notes": ["Our DFT code projects the states on free atoms' orbitals, made orthogonal by Löwdin's method, and our own script averages over energy, so counts and shares are approximate.", "A shell's centre is the mean energy of the middle 80% of its filled states, over all its element's atoms, and its marks are the means around their 10% and 90% points. Its count includes its share of the bonds, so a formally empty shell has one too.", "Energies are from the Fermi level, and states are counted down to −12 eV, or −17 for La 5d. A shell may have gaps between its marks, so its centre is a mean and needn't be a level. Weight in a distant band can pull a mark far out, and the centre too.", "Densities of states are of both spins, and are converged to about 5%, except beside narrow peaks and in dips. Those at the Fermi level are averaged over about 0.1 eV, so beside a steep edge they take in its tail.", "The rest of the states lies in shells that aren't named, such as most elements' outer s, or in no orbital, as between the atoms. Most metals' empty p shells aren't projected on, so their neighbours' counts and shares take in part of that weight.", "The d shell of La is wide enough to take in part of the neighbours' states, so its weight in the filled states and at the Fermi level can be too high.", "The f shell of La is empty in the free atom, so its count is mixed in from other states, and its weight in the filled states and at the Fermi level depends much on the projection."], "caution": "The crystal's structure or ground state is in some doubt; see the notes after the results.", "structure": {"cell": {"a": 10.203, "b": 4.225, "c": 7.337, "beta": 131.12}, "sites": [["La", "2a", 0, 0, 0], ["La", "2a", 0.0875, 0, 0.5902], ["Ru", "2a", 0.4201, 0, 0.6292], ["Cu", "2a", 0.3866, 0, 0.2041], ["Cu", "2a", 0.7186, 0, 0.4088], ["Cu", "2a", 0.7229, 0, 0.0377]], "relaxed_in": "r²SCAN", "starting_structure": "a calculated one from the Alexandria database"}, "values": {"filled_shells": {"La 5d": {"electrons_per_atom": 2.3, "centre_eV": -2.31, "lower_mark_eV": -4.4, "upper_mark_eV": -0.5}, "La 4f": {"electrons_per_atom": 0.2, "centre_eV": -1.67, "lower_mark_eV": -3.6, "upper_mark_eV": -0.3}, "Ru 4d": {"electrons_per_atom": 7.6, "centre_eV": -1.61, "lower_mark_eV": -3.5, "upper_mark_eV": -0.6}, "Cu 3d": {"electrons_per_atom": 9.7, "centre_eV": -3.02, "lower_mark_eV": -3.7, "upper_mark_eV": -2.0}}, "states_at_the_fermi_level_per_eV_per_atom": 0.42, "mean_states_per_eV_per_atom_in_ranges_from_the_fermi_level": {"−1.5 to 0 eV": 1.05, "−0.3 to 0 eV": 0.5, "0 to 0.3 eV": 0.49, "0 to 1.5 eV": 0.69}, "shares_at_the_fermi_level_percent": {"La 5d": 34, "Ru 4d": 25, "Cu 3d": 10, "La 4f": 5, "the rest": 27}, "states_at_the_fermi_level_per_eV_per_atom_of_its_element": {"La 5d": 0.43, "La 4f": 0.058, "Ru 4d": 0.63, "Cu 3d": 0.081}}, "ground_state": {"method": "r²SCAN", "program": "our DFT code", "energy_above_hull_meV_per_atom": 63, "magnetic_order": "none"}, "notes_on_the_results": {"notes": ["Within 1.5 eV of the Fermi level the density of states, per eV and atom and averaged over about 0.1 eV, is highest (1.78) at −1.25 eV. It stays above half of that from −1.63 to −0.58 eV, which reaches beyond those 1.5 eV. Within 1.5 eV of the Fermi level it is lowest (0.39) at +0.05 eV.", "The remaining notes are on the crystal's structure and ground state.", "Started from a learned potential's guess instead, DFT relaxes the crystal into another form, with space group Cm and 20.33 Å³ per atom, which is 11 meV per atom lower, and which the energy above the hull doesn't count."]}, "run_times": {"this_property": ["Our DFT code, r²SCAN single point with density of states (6 atoms, 10×10×10 k-mesh, 18×18×18 k-mesh for the density of states): 2.0 min on 16 vCPUs (AMD EPYC)."]}}